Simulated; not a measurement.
{"formula": "CsMoF7", "space_group": "Pa-3", "property": "effective masses", "method": {"name": "r²SCAN without spin–orbit coupling or phonons, as the bare bands' conductivity masses, averaged over each edge's carriers at 300 K", "program": "The DFT code and BoltzTraP2 26.3.1"}, "notes": ["The distance to the next band is the least at one k-point, among the states within 0.1 eV of the edge.", "A density-of-states mass gives the effective density of states at 300 K, and can lie under the conductivity mass where a band isn't parabolic.", "Values are capped at 50 mₑ. A heavier mass is only rough, and the interpolation's noise can make it far too light.", "The remaining notes are on the crystal's structure and ground state.", "The gap of a halide in r²SCAN is typically 25 to 35% too narrow, by our tests."], "caution": "Some of these results are doubtful; see the notes after them.", "structure": {"cell": {"a": 10.608}, "sites": [["Cs", "4a", 0, 0, 0], ["Cs", "4b", 0.5, 0.5, 0.5], ["Mo", "8c", 0.2227, 0.2227, 0.2227], ["F", "8c", 0.3246, 0.3246, 0.3246], ["F", "24d", 0.068, 0.1363, 0.2544], ["F", "24d", 0.1157, 0.1445, 0.7672]], "relaxed_in": "r²SCAN", "starting_structure": "a calculated one from the Materials Project"}, "values": {"electron_mass_mₑ": "over 50", "electron_density_of_states_mass_mₑ": 38, "effective_density_of_conduction_states_at_300_K_per_cm3": 5.8e+21, "conduction_bottom_at": "Γ", "distance_to_the_next_conduction_band_eV": 0.0, "hole_mass_mₑ": "over 50", "hole_density_of_states_mass_mₑ": "over 50", "valence_top_at": "M", "distance_to_the_next_valence_band_eV": 0.0}, "ground_state": {"method": "r²SCAN", "program": "dft", "energy_above_hull_meV_per_atom": 0, "magnetic_order": "none"}, "notes_on_the_results": {"notes": ["Electrons, whose edge lies at Γ: 140 mₑ in all directions. Their density-of-states mass, with all bands and valleys, is 37.8 mₑ. Three bands meet at the edge, to within 5 meV.", "Holes, whose edge lies at M: 170 mₑ in all directions. Their density-of-states mass, with all bands and valleys, is 53 mₑ. Four bands meet at the edge, to within 5 meV.", "HSE06 puts the valence top at Γ, so the holes' masses may differ from these.", "With spin–orbit coupling the valence top is at R, so the holes' masses may differ from these.", "The interpolation failed our checks on a uniform k-mesh of 54 points, so these masses are from one of 432, with any finer points near the band edges."], "on_the_method": {"known_error": "We have no test on bands as narrow as its electrons' and holes', whose masses depend strongly on the functional, and whose real carriers often hop as small polarons."}}, "run_times": {"this_property": ["r²SCAN single point with band energies, 22 runs (72 atoms, 3×3×3 k-mesh): from 11 s (bands at 4 k-points) to 7.0 min (bands at 160 k-points) on 16 vCPUs, summing to 55 min.", "BoltzTraP2, band interpolation and Boltzmann transport, 3 runs (72 atoms, 56 bands): from 6 s (8 irreducible k-points) to 13 s (228 irreducible k-points) on 4 vCPUs (AMD EPYC), summing to 27 s.", "Together these used 15 vCPU-hours."]}}